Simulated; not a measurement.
{"formula": "Hf4NiZn3", "space_group": "P4/mmm", "property": "magnetic ground state among collinear orders", "method": {"name": "r²SCAN", "program": "dft", "known_error": "On metals of V to Ni other than oxides and halides in our tests, it told rightly whether a magnet has a net moment or is an antiferromagnet in 82 of 96, made strong magnets' net moments 14% too large on average, and gave moments to 13 of 22 that have no magnetic order. Its competing phases and elements may have used any of our builds. Put on one zero, their energies agreed within 0.13 meV per atom in nine of ten, but about one magnetic run in fifty ended in another state."}, "notes": ["The moments are spins alone, and a site's is that within a sphere whose radius is about 0.4 of its atom's shortest bond.", "A label such as Hf1 counts that element's sites, in the structure's order.", "The values with spin–orbit coupling rest on a further run, with no atom moved and the spins started along c. All the others leave it out.", "Plain r²SCAN's moments in the antiferromagnetic metals that we tested were about right where the measured ones are large, but 1 to 2 μB too high where those are about 2 μB or less. Plain r²SCAN also gives moments, small or large, to many metals that have no magnetic order."], "caution": "Some of these results are doubtful; see the notes after them.", "structure": {"cell": {"a": 3.245, "c": 13.074}, "sites": [["Hf", "2g", 0, 0, 0.1173], ["Hf", "2g", 0, 0, 0.3724], ["Ni", "1c", 0.5, 0.5, 0], ["Zn", "1d", 0.5, 0.5, 0.5], ["Zn", "2h", 0.5, 0.5, 0.2455]], "relaxed_in": "r²SCAN", "starting_structure": "a calculated one from the Alexandria database"}, "values": {"magnetic_order": "antiferromagnetic", "kind_of_order_is_decided_in_this_method": false, "net_moment_μB_per_formula_unit": 0.0, "site_moments_μB": {"Hf1": [0.22, -0.22], "Ni": [0.47, -0.47]}, "with_spin_orbit": {"sizes_of_spin_moments_μB": {"Hf": {"from": 0.01, "to": 0.23}, "Ni": 0.48}}, "without_it_on_the_same_k_points": {"sizes_of_spin_moments_μB": {"Hf": {"from": 0.01, "to": 0.23}, "Ni": 0.49}}, "list_of_orders": [{"order": "the ground state's order (spins opposed in none of the Ni–Ni pairs at 3.25 Å and all of the Hf1–Hf1 pairs at 10.01 Å)", "energy_meV_per_magnetic_atom": -3.5}, {"order": "parallel spins", "energy_meV_per_magnetic_atom": 0}, {"order": "spins opposed in all of the Ni–Ni pairs at 3.25 Å (no moment on Hf and 0.6 μB on Ni)", "energy_meV_per_magnetic_atom": 1.0}]}, "ground_state": {"method": "r²SCAN", "program": "dft", "energy_above_hull_meV_per_atom": 55}, "notes_on_the_results": {"notes": ["By their coarse meshes of k-points, the list's energies can be several meV off.", "The magnetic order is undecided, since the lowest states are too close to rank with confidence. One of them has a net moment of 1.2 μB per formula unit, and the values are for another. Spins are parallel out to 12.98 Å, and opposed in all of the Ni–Ni pairs at 13.07 Å and in none at 13.38 Å. The spins form alternating (001) layers, 13.1 Å apart.", "This is the lowest state found from 14 collinear starts. The list's distances and energies, per Ni, are from rougher runs with fewer k-points, on the structure relaxed from parallel spins. With the full k-points, and relaxed only where that promised a gain, this state lies 3.4 meV per Ni below parallel spins. Relaxing this order promised next to no gain, so its structure is the one to which the parallel start relaxed. The list leaves out further states, from +21 up."]}}